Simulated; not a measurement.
{"formula": "CuGaSeS", "space_group": "I2_12_12_1", "property": "point defect", "of": {"defect": "Si on Ga's site"}, "method": {"name": "DD-RSH-CAM supercell at one k-point, with the atoms held where r²SCAN left them after a search in PBEsol, and corrected for its size", "program": "VASP 6.6.1, with our DFT code for the band gap and the permittivities, and pydefect 0.10.1 for the correction", "known_error": "Seventeen donors' levels were 0.19 eV from measured ones on average, but the six deeper than 0.1 eV were 0.4 off and the worst 1.7."}, "notes": ["Charges from +1 to −1 were calculated, in a supercell of 48 atoms whose images lie 10.2 Å apart. There, at one mean-value k-point, away from Γ, VASP relaxed twelve defect structures with PBEsol, and then, with r²SCAN, the best at each charge that the defect held. A relaxation stops, often at its first step in the second functional, once it is predicted to gain under 4 meV more in the first or 8 meV in the second, and that gain is counted. One that runs out of steps may have up to 50 meV left. The size correction (after Kumagai and Oba) uses a static permittivity of 10.4 to 11.2 by axis.", "Only the nearest neighbours are listed, so longer bonds may be left out.", "A shallow level's depth isn't the hybrid's own, since the model takes its mass and permittivity from the study in r²SCAN.", "The remaining notes are on the crystal's structure and ground state.", "r²SCAN puts Cu's and Ag's filled d levels too high, so such a compound's gap is typically 0.6 to 1.1 eV too narrow, and can close."], "structure": {"cell": {"a": 5.437, "b": 5.477, "c": 10.821}, "sites": [["Cu", "4c", 0, 0.25, 0.1101], ["Ga", "4c", 0, 0.25, 0.6216], ["Se", "4a", 0.7593, 0, 0.25], ["S", "4b", 0.25, 0.9949, 0]], "relaxed_in": "r²SCAN", "starting_structure": "a calculated one from the Materials Project"}, "values": {"host_band_gap_eV": 2.3, "stable_charges": [1, 0], "transition_levels": [{"charges": "+1/0", "above_valence_band_eV": 2.28, "below_conduction_band_eV": 0.02, "kind": "shallow donor"}]}, "ground_state": {"method": "r²SCAN", "program": "our DFT code", "energy_above_hull_meV_per_atom": 8, "magnetic_order": "none"}, "notes_on_the_results": {"notes": ["VASP then ran DD-RSH-CAM on three of the defect's structures and on the perfect cell, with the atoms held. Those are the states that were stable in r²SCAN or might become so, and the hybrid hasn't tested any other charge. The valence-band top is the perfect cell's highest level, moved by r²SCAN's step from its k-point to the true top, and the gap of 2.3 eV is DD-RSH-CAM's by our DFT code. DD-RSH-CAM's share of exact exchange falls from 100% at short range to 12% at long range, which is the inverse of the crystal's electronic permittivity, and is half way between at 0.4 Å. In our tests DD-RSH-CAM gives Cu₂O its measured gap, but makes those of CuCl, CuBr and CuI 0.5 to 0.8 eV too wide.", "As the Fermi level rises through the gap, the defect's charge goes from +1 to 0. (+1/0) is shallow: no deeper state of its electron was found, and a hydrogen-like model with a calculated band mass of 0.15 free-electron masses binds it by roughly 0.017 eV. No negative state was found to be stable in the gap (though the crossing (+1/−1) lies only 0.02 eV inside the conduction band).", "Counting from the valence-band top, the study from r²SCAN's energies, in HSE06's gap of 1.7 eV, has (+1/0) shallow, about 0.017 eV from the conduction-band bottom by a hydrogen-like model.", "At a charge of +1, it has 2 S at 2.18 Å and 2 Se at 2.32 Å, where Ga had 2 S at 2.32 Å and 2 Se at 2.41 Å."]}, "run_times": {"this_property": ["Our DFT code, r²SCAN DFPT permittivity and Born charges with their ground state (8 atoms, 128 k-points, 10×10×10 k-mesh for the density and further k-points of its own for the field's response): 82 s on 16 vCPUs (AMD EPYC).", "Our DFT code, RPA@r²SCAN dielectric matrix at one q-point with its ground state (8 atoms, 4 k-points, 672 empty bands, 150 eV screening cutoff): 14 s on 16 vCPUs (AMD EPYC).", "Our DFT code, DD-RSH-CAM single point (8 atoms, 5×5×5 k-mesh): 95 s on 16 vCPUs (AMD EPYC).", "Our DFT code, DD-RSH-CAM's screened stand-in single point with band energies (8 atoms, 5×5×5 k-mesh, bands at 1 k-point): 87 s on 16 vCPUs (AMD EPYC).", "Our DFT code, r²SCAN single point (8 atoms, 72 k-points): 7 s on 4 vCPUs (Intel Xeon 6975P-C).", "Our DFT code, HSE06 single point with band energies (8 atoms, 5×5×5 k-mesh, bands at 1 k-point): 80 s on 16 vCPUs (AMD EPYC).", "Our DFT code, r²SCAN single point with band energies (8 atoms, 128 k-points, bands at 4 k-points): 19 s on 4 vCPUs (AMD EPYC).", "Our DFT code, r²SCAN DFPT Γ-point phonons, permittivity and Born charges with their ground state (8 atoms, 128 k-points, 10×10×10 k-mesh for the density and further k-points of its own for the field's response): 81 s on 16 vCPUs (AMD EPYC).", "pydefect, finite-size charge corrections, 15 runs: 2 to 4 s each on 4 vCPUs, summing to 38 s.", "Its runs, timed or not, include those on the perfect crystal, and the semilocal search for the defect's structures."]}}